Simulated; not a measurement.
{"formula": "ZrF4", "space_group": "C2/c", "property": "band gap", "method": {"name": "HSE06, without phonons or spin–orbit coupling, but for the values that name the coupling", "program": "dft"}, "notes": ["HSE06's band edges were sought on its k-mesh, at points where the ground state's bands lie at or near their edges, and where its own levels pointed to a narrower gap. So a place that symmetry doesn't fix is usually taken from those bands, and is only rough.", "Coordinates of k are in the reciprocal axes of the conventional cell.", "The remaining notes are on the crystal's structure and ground state.", "A real form can lie above another if it is made at high pressure or temperature. DFT can also misrank two forms, as r²SCAN puts rutile above anatase, and hcp Co above bcc."], "structure": {"cell": {"a": 11.826, "b": 9.976, "c": 7.729, "beta": 126.15}, "sites": [["Zr", "4e", 0, 0.214, 0.25], ["Zr", "8f", 0.2053, 0.4287, 0.8328], ["F", "4c", 0.25, 0.25, 0], ["F", "4e", 0, 0.6068, 0.25], ["F", "8f", 0.1095, 0.2925, 0.5754], ["F", "8f", 0.1172, 0.0541, 0.4556], ["F", "8f", 0.1183, 0.3794, 0.2827], ["F", "8f", 0.1232, 0.1534, 0.1502], ["F", "8f", 0.2121, 0.4707, 0.1063]], "relaxed_in": "r²SCAN", "starting_structure": "a calculated one from the Materials Project"}, "values": {"band_gap_eV": 7.05, "gap_type": "indirect", "valence_top_at": "near k = (0.64, 0, −0.65)", "conduction_bottom_at": "Γ", "least_direct_gap_eV": 7.16, "least_direct_gap_at": "Γ", "band_gap_with_spin_orbit_eV": 7.05}, "ground_state": {"method": "r²SCAN", "program": "dft", "energy_above_hull_meV_per_atom": 6, "band_gap_eV": 5.47, "magnetic_order": "none"}, "notes_on_the_results": {"notes": ["Spin–orbit coupling doesn't change the gap in r²SCAN on this structure, and so is taken not to change HSE06's.", "The remaining notes are on the crystal's structure and ground state.", "The crystal lies 6 meV per atom above another structure of this formula, a measured one (COD 2019609) in space group P2_1/c."], "on_the_method": {"known_error": "In our tests on 19 halides to which it gave over 6 eV, HSE06 was 2 eV narrower than the measured gap on average."}}, "run_times": {"this_property": ["HSE06 single point with band energies (30 atoms, 18 k-points, bands at 5 k-points): 40 s on 16 vCPUs (AMD EPYC).", "r²SCAN+SOC single point with band energies (30 atoms, 3×3×3 k-mesh, with a search for the band edges over many further k-points): 27 s on 16 vCPUs (AMD EPYC).", "Together these used 18 vCPU-minutes.", "Of these, the runs added for a study of the band edges with spin–orbit coupling (methods run: r²SCAN+SOC) used 7.2 vCPU-minutes.", "A calculation may also rest on runs that weren't added for it."]}}